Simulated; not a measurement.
{"material": "amorphous SiO₂/largely crystalline HfO₂ with an oxide layer of Be, at 3.6×10¹⁴ cations/cm²", "family": "thinner and thicker dipole layers between amorphous silica and largely crystalline hafnia", "design": {"dopant": "Be", "codopant": null, "share": 50, "cations": 4}, "added_cations_1e14_per_cm2": {"Be": 3.63}, "method": "Learned potentials made this structure. NEP89 quenched the two films, and PET-MAD relaxed them, and then, with every mass set to 25 u, melted the middle of the stack at 5000 K, held it at 3200 K for 4.5 ps, cooled it to 1400 K in 9 ps and then to 100 K, and relaxed it. r²SCAN at 500 eV (PAW, Γ point, dipole correction) then relaxed it for up to 12 steps, towards 0.12 eV/Å. Atoms tagged 0 stayed where the potentials put them, and those tagged 2 moved as one body. The undoped stacks' and crystalline oxides' values were calculated beforehand in the DFT code, with the same PAW files. A threshold shift is the vacuum step of a blank, which is the same stack with a layer of HfO₂, less this stack's. The blank's layer has as many cations as this one. What HSE06 adds to the blank is taken from a blank with eight. No cell was tested for whether bonds still join the silica to the hafnia.", "check_against_measurements": "At this dose the method failed its check. With La, Al and Y, mean shifts from the blank were 0.165 V off, where predicting no shift gives 0.166, though the three came out in the measured order. From the stack with no layer, which wasn't the check's zero, they were 0.05 V off. The measured values were interpolated or scaled from other doses, and the other elements and quantities are unchecked at this one. No measured shift was compared for Be.", "limits": "There is no silicon channel, gate metal or fixed charge, and the layer was put at the interface by hand. The potentials have no explicit long-range electrostatics. PET-MAD's energies favour large dipoles more than r²SCAN's do, so it probably exaggerates differences between layers. The slab's free faces can set its gap. The melt's height is fixed by an assumed volume for each oxide, which the added thickness mostly repeats.", "note": "This is one small glass. Its step scatters from glass to glass by 0.6 to 1.2 V, depending on the layer, so only the mean of many is a prediction. A state's shares are as the DFT code divides it among the atoms, and another division would give other shares.", "zero_of_the_shifts": "The blank only adds HfO₂ to HfO₂, which should shift nothing, yet its vacuum step lies 0.21 ± 0.05 V from that of the stack with no layer, for an unknown cause. So the zero of these shifts is unsure by about that much, and those from the blank were mostly more negative than the measured ones.", "threshold_shift_of_all_cells_V": {"mean": 0.007, "standard_error": 0.064, "cells": 128, "mean_from_the_stack_with_no_layer": 0.22}, "r2SCAN": {"vacuum_step_hafnia_less_silica_eV": -0.846, "slab_gap_eV": 4.375, "highest_filled_state_shares": {"Si": 0.0, "O": 0.93, "Hf": 0.06, "Be": 0.0}, "lowest_empty_state_shares": {"Si": 0.01, "O": 0.37, "Hf": 0.62, "Be": 0.01}, "threshold_shift_V": -0.755, "largest_force_left_eV_per_angstrom": 0.077, "dopants": {"Be": {"effective_coordination_number": 3.2, "oxygen_bond_angstrom": 1.596, "share_of_its_oxygens_on_Si": 0.29, "share_of_its_oxygens_on_Hf": 0.86}}, "Si_O_Si_bridges": 42, "oxygens_on_one_Si": 12, "O_O_bonds": 0}, "structure_from_the_learned_potentials": {"cell_angstrom": [10.5, 10.5, 27.0], "elements": "Si Si O O Si O O Si O Si Si Si O O O O Si Si O O O O Si O O O O O Si O Si O O O O O Si O Si O Si O O O O O O O O O Si O Si Si Si Si O Si O O O O O Si Si O O O O O O Si O O O O O O Hf O O O O O Hf O O Hf O Hf O O Hf O O O Hf Hf O Hf Hf O O Hf O O O O Hf Hf O Hf Hf Hf O O O O Hf O O O O O O O Hf O Hf Hf O O Hf O O O O Hf Hf Hf O Hf O O O Be Be Be O O Be O", "tags": "10011110111001011101001010100101101010011100011111101000111000010011101011221221211222222111112112122221121222212121111222111111212221212121112211111111", "positions_angstrom": [[4.068, 4.414, 13.977], [10.06, 7.42, 6.41], [2.42, 7.739, 7.549], [3.558, 8.189, 9.909], [9.351, 4.969, 12.214], [0.694, 3.2, 9.775], [6.451, 4.002, 10.616], [6.4, 3.985, 6.957], [6.155, 0.237, 10.989], [0.482, 2.146, 13.788], [8.36, 2.692, 14.195], [7.18, 6.887, 6.104], [9.618, 8.591, 7.462], [1.606, 0.992, 14.168], [2.889, 2.609, 8.473], [0.622, 9.54, 10.035], [0.947, 2.149, 11.007], [7.775, 3.704, 9.764], [6.654, 5.325, 6.014], [10.326, 1.03, 11.472], [2.307, 5.9, 5.753], [6.117, 7.909, 5.373], [5.147, 4.797, 11.045], [0.992, 3.598, 6.947], [3.971, 4.187, 10.147], [8.722, 7.001, 5.544], [1.273, 7.377, 13.927], [6.251, 1.048, 8.521], [8.091, 9.01, 7.827], [4.801, 4.541, 12.566], [3.432, 8.661, 8.399], [1.156, 2.851, 12.461], [1.667, 9.683, 12.374], [0.709, 1.144, 8.394], [7.44, 7.972, 14.414], [4.889, 4.062, 7.526], [1.717, 6.169, 12.98], [2.571, 5.163, 8.227], [4.986, 8.916, 5.998], [2.864, 6.707, 11.947], [1.587, 0.148, 9.33], [2.159, 1.15, 10.526], [0.806, 8.001, 5.506], [0.138, 6.085, 7.171], [6.625, 2.439, 6.376], [9.4, 1.369, 14.068], [8.014, 2.056, 9.935], [10.431, 4.219, 17.656], [0.022, 6.036, 15.913], [8.911, 4.504, 10.676], [4.098, 7.452, 11.22], [2.778, 10.134, 8.392], [0.277, 9.914, 11.614], [1.266, 2.675, 8.282], [3.678, 4.028, 8.593], [6.469, 0.862, 6.896], [5.231, 6.383, 10.779], [5.452, 10.041, 12.279], [8.159, 3.142, 15.771], [7.447, 4.266, 8.156], [7.717, 10.283, 6.84], [4.834, 8.659, 7.605], [3.55, 8.438, 5.312], [7.167, 0.632, 9.762], [1.484, 5.181, 7.002], [7.299, 7.582, 7.59], [4.142, 0.348, 12.979], [7.945, 9.739, 9.317], [9.265, 3.606, 13.197], [5.354, 0.035, 5.971], [4.92, 8.548, 12.09], [2.321, 7.546, 5.934], [7.871, 6.08, 15.85], [7.69, 9.944, 16.068], [3.784, 4.477, 21.637], [6.229, 7.972, 21.685], [5.85, 6.237, 17.389], [6.548, 6.22, 19.873], [7.665, 0.972, 20.153], [0.404, 5.512, 12.239], [3.828, 6.216, 19.676], [2.32, 9.678, 15.973], [10.035, 9.241, 15.447], [9.082, 9.719, 19.676], [7.666, 4.471, 20.159], [9.036, 7.972, 21.633], [3.782, 0.972, 21.628], [2.417, 7.969, 20.154], [6.224, 0.967, 21.678], [1.436, 4.494, 16.332], [7.751, 1.028, 17.985], [2.6, 2.767, 16.645], [9.245, 9.606, 17.434], [8.365, 5.957, 12.973], [9.03, 0.974, 21.629], [9.506, 9.29, 12.405], [1.185, 7.88, 15.834], [10.33, 6.219, 21.262], [5.871, 9.425, 17.638], [2.417, 4.471, 20.159], [5.082, 9.718, 21.256], [6.547, 2.722, 19.87], [1.302, 9.72, 19.875], [6.412, 4.533, 16.465], [2.79, 8.01, 18.082], [6.228, 4.467, 21.688], [10.474, 7.968, 17.594], [9.076, 2.725, 19.676], [5.079, 6.218, 21.264], [2.414, 0.972, 20.157], [3.827, 2.728, 19.678], [9.267, 6.161, 17.457], [7.669, 7.969, 20.158], [5.278, 1.406, 14.402], [1.298, 6.219, 19.867], [10.303, 0.998, 17.25], [5.231, 0.76, 16.221], [7.987, 7.909, 17.892], [9.075, 2.673, 17.6], [9.034, 4.477, 21.634], [3.83, 9.717, 19.672], [1.297, 2.72, 19.867], [2.64, 0.686, 18.023], [2.458, 6.247, 16.126], [0.528, 2.978, 15.185], [2.753, 4.635, 18.048], [1.607, 1.088, 16.326], [6.842, 2.47, 13.774], [10.329, 9.719, 21.264], [3.852, 6.378, 17.532], [0.979, 7.968, 21.684], [0.973, 0.972, 21.686], [5.079, 2.72, 21.263], [4.509, 7.99, 16.177], [0.977, 4.468, 21.684], [7.898, 4.432, 18.01], [3.786, 7.97, 21.627], [3.887, 9.64, 17.446], [10.328, 2.72, 21.261], [6.502, 7.941, 16.353], [3.973, 2.842, 14.319], [8.525, 9.605, 14.108], [6.553, 9.718, 19.865], [9.076, 6.222, 19.676], [6.518, 10.308, 13.493], [2.508, 0.116, 13.148], [3.669, 3.211, 17.826], [8.01, 6.532, 14.308], [5.103, 3.513, 17.357], [5.039, 5.126, 15.054], [6.58, 0.222, 17.039], [2.508, 4.983, 13.879]]}, "structure_after_r2SCAN": {"cell_angstrom": [10.5, 10.5, 27.0], "elements": "Si Si O O Si O O Si O Si Si Si O O O O Si Si O O O O Si O O O O O Si O Si O O O O O Si O Si O Si O O O O O O O O O Si O Si Si Si Si O Si O O O O O Si Si O O O O O O Si O O O O O O Hf O O O O O Hf O O Hf O Hf O O Hf O O O Hf Hf O Hf Hf O O Hf O O O O Hf Hf O Hf Hf Hf O O O O Hf O O O O O O O Hf O Hf Hf O O Hf O O O O Hf Hf Hf O Hf O O O Be Be Be O O Be O", "tags": "10011110111001011101001010100101101010011100011111101000111000010011101011221221211222222111112112122221121222212121111222111111212221212121112211111111", "positions_angstrom": [[4.21, 4.465, 13.921], [10.06, 7.42, 6.41], [2.42, 7.739, 7.549], [3.597, 8.247, 9.917], [9.444, 5.082, 12.112], [0.688, 3.217, 9.753], [6.512, 3.983, 10.621], [6.4, 3.985, 6.957], [6.216, 0.265, 10.972], [0.678, 2.18, 13.817], [8.513, 2.785, 14.128], [7.18, 6.887, 6.104], [9.618, 8.591, 7.462], [1.826, 1.07, 14.156], [2.889, 2.609, 8.473], [0.681, 9.498, 10.007], [0.913, 2.141, 10.966], [7.825, 3.725, 9.741], [6.654, 5.325, 6.014], [10.282, 1.015, 11.322], [2.307, 5.9, 5.753], [6.117, 7.909, 5.373], [5.224, 4.834, 10.98], [0.992, 3.598, 6.947], [4.022, 4.177, 10.142], [8.722, 7.001, 5.544], [1.44, 7.419, 13.829], [6.251, 1.048, 8.521], [8.091, 9.01, 7.827], [4.955, 4.76, 12.538], [3.432, 8.661, 8.399], [1.142, 2.84, 12.412], [1.653, 9.778, 12.381], [0.709, 1.144, 8.394], [7.622, 8.069, 14.362], [4.889, 4.062, 7.526], [1.839, 6.182, 12.908], [2.571, 5.163, 8.227], [4.986, 8.916, 5.998], [2.998, 6.678, 11.872], [1.596, 0.152, 9.32], [2.155, 1.165, 10.509], [0.806, 8.001, 5.506], [0.138, 6.085, 7.171], [6.625, 2.439, 6.376], [9.592, 1.489, 13.991], [8.065, 2.078, 9.88], [10.693, 4.334, 17.577], [0.259, 6.138, 15.831], [8.967, 4.572, 10.594], [4.216, 7.449, 11.151], [2.778, 10.134, 8.392], [0.293, 9.93, 11.555], [1.266, 2.675, 8.282], [3.678, 4.028, 8.593], [6.469, 0.862, 6.896], [5.31, 6.397, 10.585], [5.546, 10.018, 12.247], [8.368, 3.228, 15.704], [7.447, 4.266, 8.156], [7.717, 10.283, 6.84], [4.834, 8.659, 7.605], [3.55, 8.438, 5.312], [7.212, 0.657, 9.739], [1.484, 5.181, 7.002], [7.299, 7.582, 7.59], [4.23, 0.301, 12.934], [7.973, 9.752, 9.305], [9.255, 3.783, 13.126], [5.354, 0.035, 5.971], [5.066, 8.505, 12.046], [2.321, 7.546, 5.934], [8.113, 6.15, 15.73], [7.914, 10.08, 15.989], [4.085, 4.591, 21.551], [6.531, 8.085, 21.599], [6.101, 6.324, 17.291], [6.85, 6.333, 19.787], [7.967, 1.085, 20.067], [0.536, 5.526, 12.155], [4.13, 6.33, 19.591], [2.555, 9.775, 15.918], [10.224, 9.326, 15.333], [9.384, 9.833, 19.59], [7.968, 4.584, 20.073], [9.338, 8.086, 21.548], [4.084, 1.086, 21.542], [2.719, 8.082, 20.069], [6.526, 1.081, 21.592], [1.693, 4.617, 16.247], [8.011, 1.142, 17.897], [2.879, 2.89, 16.527], [9.494, 9.715, 17.338], [8.538, 6.174, 12.82], [9.332, 1.087, 21.543], [9.529, 9.287, 12.319], [1.398, 7.991, 15.724], [10.632, 6.333, 21.176], [6.136, 9.526, 17.57], [2.719, 4.584, 20.073], [5.384, 9.831, 21.17], [6.849, 2.835, 19.785], [1.604, 9.834, 19.789], [6.65, 4.604, 16.385], [3.074, 8.116, 18.013], [6.529, 4.58, 21.602], [10.733, 8.089, 17.491], [9.378, 2.838, 19.591], [5.381, 6.332, 21.178], [2.716, 1.085, 20.071], [4.129, 2.841, 19.592], [9.507, 6.256, 17.359], [7.97, 8.083, 20.072], [5.413, 1.42, 14.319], [1.6, 6.333, 19.782], [10.571, 1.094, 17.192], [5.437, 0.843, 16.152], [8.253, 8.01, 17.798], [9.348, 2.787, 17.511], [9.336, 4.591, 21.548], [4.132, 9.831, 19.586], [1.599, 2.834, 19.781], [2.947, 0.822, 17.951], [2.684, 6.39, 16.048], [0.712, 3.071, 15.162], [3.037, 4.74, 17.948], [1.884, 1.193, 16.303], [6.998, 2.464, 13.76], [10.631, 9.833, 21.178], [4.103, 6.488, 17.435], [1.281, 8.081, 21.598], [1.275, 1.085, 21.6], [5.381, 2.834, 21.177], [4.764, 8.106, 16.09], [1.279, 4.581, 21.599], [8.159, 4.545, 17.918], [4.088, 8.084, 21.541], [4.162, 9.742, 17.379], [10.63, 2.834, 21.175], [6.743, 8.038, 16.29], [4.134, 2.869, 14.107], [8.67, 9.699, 14.047], [6.855, 9.832, 19.779], [9.378, 6.335, 19.59], [6.619, 10.321, 13.445], [2.612, 0.147, 13.095], [3.945, 3.314, 17.727], [8.211, 6.646, 14.203], [5.402, 3.549, 17.303], [5.136, 5.13, 15.065], [6.829, 0.333, 16.965], [2.626, 5.007, 13.85]]}, "run_times": ["melt and quench of 2 cells with the learned potential PET-MAD, 64 runs (152 atoms): 2,042 to 4,110 s each on 4 vCPUs (AMD EPYC, Intel Xeon).", "r²SCAN relaxation, 128 runs (152 atoms): 95 to 919 s each on 16 vCPUs (AMD EPYC, Intel Xeon).", "HSE06 single point, 4 runs (152 atoms): 384 to 696 s each on 16 vCPUs (AMD EPYC, Intel Xeon)."]}